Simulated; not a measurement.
{"material": "ZrO2 with N on 3.12% of the anion sites and H on 3.12% of the anion sites, stress-free", "series": ["Fluorite oxides with 2 N on anion sites and 2 H on anion sites, in a cell of 32 formula units, stress-free: the host changes", "ZrO2 with 2 N on anion sites and 2 X on anion sites, in a cell of 32 formula units, stress-free: the element X changes", "ZrO2 with n N on anion sites and n H on anion sites, in a cell of 32 formula units, stress-free: the number n changes"], "method": "Plane-wave PAW DFT in our DFT code, with static nuclei, in a neutral periodic cell of 32 formula units, Zr32O60N2H2. Structures were searched with the learned potential PET-MAD, which also proposed the steps, and relaxed on r²SCAN+rVV10's forces at the k-point (¼, ¼, ¼). Values in r²SCAN, PBEsol and LDA are each relaxed again in that functional, on its own lattice, and HSE06's are single points on the r²SCAN+rVV10 structures. Energies, gaps and charges are taken on four k-points that include Γ, after a search for lower electronic states, which also tries spin in the main method, and in the others if the gap is narrow. A gap is between the last filled and the first empty level there, a defect's included. The smooth cutoff is centred at 570 eV, or 510 eV in HSE06. The cell's edges are free and its angles held. The polar phase's long axis is a, its polar and spacer layers alternate along b, and its polar axis is c. Space groups are those of the pure oxides. The starting state was tested for a plateau by relaxing its atoms further, towards 0.001 eV/Å, and then its cell if they moved, and any fall of over 0.5 meV per formula unit was kept. The reversed states and any minimum on a route weren't tested so. Coordinations are Hoppe's effective ones, with their weighted bond lengths. The dopants' and vacancies' sites aren't searched again in the reversed state, so it can differ in energy. Uniform reversal is a climbing elastic band on which the rows of anions along c are held in step, as is the ions' net shift along a and b. The atoms are otherwise free. A barrier is its top over the starting state. That top wasn't tested for a second unstable direction, so a lower way may lie beside it. The polarisation is half the charge that a reversal moves along c, by Berry phases. Those phases, and the images' and the reversed state's energies, are at (¼, ¼, ¼). The steepest slope is the field along c at which the band's own path would run downhill throughout. Nothing is relaxed in a field, so it only estimates the intrinsic coercive field. Real films switch by nuclei and moving walls, at lower fields. The free path holds no atoms, and its barrier depends on the cell's size. It was searched with PET-MAD, on which its way between the saddles rests. The other methods have only the saddle that is highest in the main one.", "known_errors": ["The checks against measurements give mean differences, for r²SCAN+rVV10 unless another method is named. Our marks were set beforehand. A value's is in brackets, and changes between compositions or stresses have to be within 50% of their size, with 80% going the right way.", "The polarisation by the tetragonal route, against spontaneous ones inferred from Y-doped HfO2 films: 12% off on 3 values (mark 20%). This met our marks.", "That polarisation, against √3 times the remanent one of (111) HfO2 films with Ce, Y or Zr: 2.1 times as large on 5 values (mark 20%); the changes are 46% off; 2 of 2 go the right way. This missed our marks. A remanent value counts only the part of a film that is polar and switches.", "The steepest slope of a uniform reversal's energy against its polarisation, on the route where it's least, against the coercive fields along c of (111) HfO2 films with Ce, Y or Zr: 7.7 times as large on 5 values (mark 50%). This missed our marks. Films switch by nuclei and moving walls.", "Barriers have no measured values. Other dopants weren't checked, nor the effects of vacancies or strain.", "VASP's r²SCAN+rVV10 differs by 4% on 22 barriers (of 74 meV per formula unit on average).", "In undoped crystals, on 24 barriers (of 106 meV per formula unit on average), the differences from the RPA are 5% for r²SCAN+rVV10, 7% for r²SCAN, 5% for PBEsol, 9% for LDA and 12% for HSE06.", "The free path is searched twice, the second time harder, and the lower sound one is kept. ", "Our DFT code warns that the Berry phases' mesh is coarse, but 2×2×4 k-points changed 15 polarisations by 0.3% at most.", "Another quasi-random arrangement of the dopants changed 48 uniform barriers by 11% on average, and 37 meV per formula unit at most."], "starting_state": {"r²SCAN+rVV10": {"a_b_c_A": [5.265, 5.062, 5.098], "volume_per_cation_site_A3": 33.97, "by_element": {"Zr": {"coordination": 6.8, "bond_A": 2.147, "bader_charge_e": 2.67}, "O": {"coordination": 3.4, "bond_A": 2.145, "bader_charge_e": -1.35}, "N": {"coordination": 4.0, "bond_A": 2.136, "bader_charge_e": -1.68}, "H": {"coordination": 2.9, "bond_A": 2.206, "bader_charge_e": -0.65}}, "mean_anion_shifts_from_fluorite_A": {"tetragonal_along_a": 0.35, "polar_along_c": 0.28, "antipolar_along_c": 0.273}}, "gap_eV": {"r²SCAN+rVV10": 3.89, "HSE06": 4.83}}, "uniform_reversal": {"by the tetragonal structure": {"motion": "The threefold oxygens go back through their fluorite sites, and the same layers end polar.", "barrier_meV_per_formula_unit": {"r²SCAN+rVV10": 35.0, "r²SCAN": 35.3, "PBEsol": 34.8, "LDA": 30.5, "HSE06": 35.8}, "polarisation_uC_per_cm2": {"r²SCAN+rVV10": 50.5, "r²SCAN": 48.9, "PBEsol": 51.3, "LDA": 52.9}, "steepest_slope_as_a_field_there_and_back_MV_per_cm": {"r²SCAN+rVV10": [9.7, 9.6], "r²SCAN": [9.4, 9.4], "PBEsol": [9.6, 9.6], "LDA": [9.5, 9.5]}, "reversed_state's_energy_meV_per_formula_unit": {"r²SCAN+rVV10": 0.0, "r²SCAN": 0.0, "PBEsol": 0.1, "LDA": 0.1}, "r²SCAN+rVV10": {"tetragonal_minimum": "yes", "anions'_mean_travel_against_the_cations_A": 0.559, "effective_charge_of_an_anion_over_that_travel_e": -1.91, "images": {"charge_switched_uC_per_cm2": [0.0, 7.0, 13.7, 20.6, 27.5, 38.3, 50.6, 62.8, 73.6, 80.5, 87.3, 94.0, 101.0], "energy_meV_per_formula_unit": [0.0, 6.2, 19.4, 31.2, 35.1, 28.9, 22.6, 28.8, 35.0, 31.0, 19.3, 6.2, 0.0], "largest_force_left_eV_per_A": 0.03}}, "top": {"r²SCAN+rVV10": {"a_b_c_A": [5.233, 5.086, 5.099], "volume_per_cation_site_A3": 33.93, "by_element": {"Zr": {"coordination": 6.4, "bond_A": 2.141, "bader_charge_e": 2.67}, "O": {"coordination": 3.2, "bond_A": 2.139, "bader_charge_e": -1.35}, "N": {"coordination": 3.9, "bond_A": 2.141, "bader_charge_e": -1.7}, "H": {"coordination": 2.7, "bond_A": 2.161, "bader_charge_e": -0.64}}, "mean_anion_shifts_from_fluorite_A": {"tetragonal_along_a": 0.296, "polar_along_c": 0.12, "antipolar_along_c": 0.091}}, "gap_eV": {"r²SCAN+rVV10": 4.05, "HSE06": 4.99}}}, "with the layers changing roles": {"motion": "The spacer layers turn polar as the polar ones turn into spacers. Halfway is the Pbcn structure, or the tetragonal one where the antipolar shift vanishes.", "barrier_meV_per_formula_unit": {"r²SCAN+rVV10": 52.5, "r²SCAN": 50.7, "PBEsol": 51.4, "LDA": 51.6, "HSE06": 50.9}, "polarisation_uC_per_cm2": {"r²SCAN+rVV10": 51.4, "r²SCAN": 49.3, "PBEsol": 52.2, "LDA": 54.3}, "steepest_slope_as_a_field_there_and_back_MV_per_cm": {"r²SCAN+rVV10": [9.7, 4.7], "r²SCAN": [9.6, 4.5], "PBEsol": [9.7, 4.5], "LDA": [10.0, 6.6]}, "reversed_state's_energy_meV_per_formula_unit": {"r²SCAN+rVV10": 37.2, "r²SCAN": 36.8, "PBEsol": 37.2, "LDA": 39.3}, "antipolar_shift_near_halfway_A": {"r²SCAN+rVV10": 0.0, "r²SCAN": 0.0, "PBEsol": 0.0, "LDA": 0.0}, "r²SCAN+rVV10": {"anions'_mean_travel_against_the_cations_A": 0.555, "effective_charge_of_an_anion_over_that_travel_e": -1.96, "images": {"charge_switched_uC_per_cm2": [0.0, 5.4, 10.7, 16.2, 22.1, 28.5, 35.4, 43.4, 52.6, 60.6, 68.0, 74.5, 80.8, 86.5, 91.9, 97.4, 102.9], "energy_meV_per_formula_unit": [0.0, 4.0, 13.4, 24.4, 32.9, 35.8, 32.7, 26.7, 23.9, 31.9, 42.9, 50.6, 52.5, 49.8, 44.5, 39.5, 37.2], "largest_force_left_eV_per_A": 0.07}}, "top": {"r²SCAN+rVV10": {"a_b_c_A": [5.254, 5.087, 5.101], "volume_per_cation_site_A3": 34.08, "by_element": {"Zr": {"coordination": 6.4, "bond_A": 2.137, "bader_charge_e": 2.67}, "O": {"coordination": 3.2, "bond_A": 2.137, "bader_charge_e": -1.35}, "N": {"coordination": 3.6, "bond_A": 2.129, "bader_charge_e": -1.7}, "H": {"coordination": 3.2, "bond_A": 2.206, "bader_charge_e": -0.64}}, "mean_anion_shifts_from_fluorite_A": {"tetragonal_along_a": 0.314, "polar_along_c": -0.154, "antipolar_along_c": 0.131}}, "gap_eV": {"r²SCAN+rVV10": 3.93, "HSE06": 4.87}}}, "across the cation planes": {"motion": "The threefold oxygens go on through a plane of cations, by the Pbcm structure. That moves charge the opposite way to the other two routes.", "barrier_meV_per_formula_unit": {"r²SCAN+rVV10": 135.4, "r²SCAN": 146.2, "PBEsol": 138.1, "LDA": 136.8, "HSE06": 165.6}, "polarisation_uC_per_cm2": {"r²SCAN+rVV10": 65.8, "r²SCAN": 66.9, "PBEsol": 65.6, "LDA": 65.8}, "steepest_slope_as_a_field_there_and_back_MV_per_cm": {"r²SCAN+rVV10": [14.5, 14.0], "r²SCAN": [15.2, 14.8], "PBEsol": [15.1, 14.9], "LDA": [16.2, 15.8]}, "reversed_state's_energy_meV_per_formula_unit": {"r²SCAN+rVV10": 12.9, "r²SCAN": 12.9, "PBEsol": 12.2, "LDA": 12.4}, "r²SCAN+rVV10": {"anions'_mean_travel_against_the_cations_A": 0.714, "effective_charge_of_an_anion_over_that_travel_e": -1.95, "images": {"charge_switched_uC_per_cm2": [0.0, 8.6, 18.8, 31.8, 48.4, 68.3, 84.0, 98.7, 112.1, 123.0, 131.6], "energy_meV_per_formula_unit": [0.0, 8.3, 33.2, 72.6, 115.9, 135.6, 122.1, 87.0, 47.3, 21.2, 12.9], "largest_force_left_eV_per_A": 0.04}}, "top": {"r²SCAN+rVV10": {"a_b_c_A": [5.291, 4.997, 5.03], "volume_per_cation_site_A3": 33.25, "by_element": {"Zr": {"coordination": 6.1, "bond_A": 2.128, "bader_charge_e": 2.65}, "O": {"coordination": 3.1, "bond_A": 2.115, "bader_charge_e": -1.34}, "N": {"coordination": 4.0, "bond_A": 2.114, "bader_charge_e": -1.66}, "H": {"coordination": 2.5, "bond_A": 2.163, "bader_charge_e": -0.65}}, "mean_anion_shifts_from_fluorite_A": {"tetragonal_along_a": 0.369, "polar_along_c": 0.646, "antipolar_along_c": 0.645}}, "gap_eV": {"r²SCAN+rVV10": 3.92, "HSE06": 4.89}}}}, "easiest_uniform_route": {"r²SCAN+rVV10": "by the tetragonal structure", "r²SCAN": "by the tetragonal structure", "PBEsol": "by the tetragonal structure", "LDA": "by the tetragonal structure", "HSE06": "by the tetragonal structure"}, "lowest_free_path_found": {"search": "PET-MAD relaxed 14 paths, towards 3 reversed states. The one that was kept, by its r²SCAN+rVV10 top, began as the route by the tetragonal structure, taken as a moving front. It has 2 high summits in PET-MAD, of which r²SCAN+rVV10 refined 1.", "barrier_meV_per_formula_unit": {"r²SCAN+rVV10": 34.2, "r²SCAN": 34.5, "PBEsol": 33.6, "LDA": 28.9, "HSE06": 34.9}, "note": "Its rows of oxygen are in step at its top, as at a saddle of uniform reversal, though a single atom can lead the motion there.", "r²SCAN+rVV10": {"barrier_eV_per_cell": 1.09, "rows_of_oxygen_at_the_top": {"under a fifth of the way": 0, "on their way": 8, "over four fifths of the way": 0}}, "top": {"r²SCAN+rVV10": {"a_b_c_A": [5.232, 5.086, 5.1], "volume_per_cation_site_A3": 33.92, "by_element": {"Zr": {"coordination": 6.4, "bond_A": 2.141, "bader_charge_e": 2.67}, "O": {"coordination": 3.2, "bond_A": 2.141, "bader_charge_e": -1.35}, "N": {"coordination": 3.9, "bond_A": 2.139, "bader_charge_e": -1.7}, "H": {"coordination": 2.6, "bond_A": 2.157, "bader_charge_e": -0.64}}, "mean_anion_shifts_from_fluorite_A": {"tetragonal_along_a": 0.296, "polar_along_c": -0.121, "antipolar_along_c": -0.091}}, "gap_eV": {"r²SCAN+rVV10": 4.02, "HSE06": 4.97}}}, "changes": {"from": "ZrO2, stress-free", "the barrier to uniform reversal by the tetragonal structure, in meV per formula unit": {"r²SCAN+rVV10": -7.2, "r²SCAN": -5.5, "PBEsol": -6.7, "LDA": -8.5, "HSE06": -5.3, "methods_agree_on_the_sign": "yes"}, "the barrier to uniform reversal with the layers changing roles, in meV per formula unit": "Not compared, as the two cases' bands pass by different structures halfway.", "the barrier to uniform reversal across the cation planes, in meV per formula unit": {"r²SCAN+rVV10": 6.3, "r²SCAN": 3.8, "PBEsol": 3.3, "LDA": 6.1, "HSE06": 1.8, "methods_agree_on_the_sign": "too close to tell"}, "the barrier on the lowest free path found, in meV per formula unit": {"r²SCAN+rVV10": -8.0, "r²SCAN": -6.3, "PBEsol": -8.0, "LDA": -9.4, "HSE06": -6.0, "methods_agree_on_the_sign": "yes"}, "the polarisation that reverses by the tetragonal structure, in μC/cm²": {"r²SCAN+rVV10": -3.2, "r²SCAN": -2.8, "PBEsol": -3.2, "LDA": -3.5, "methods_agree_on_the_sign": "yes"}, "the polarisation that reverses across the cation planes, in μC/cm²": {"r²SCAN+rVV10": -0.7, "r²SCAN": -0.9, "PBEsol": -0.6, "LDA": -0.3, "methods_agree_on_the_sign": "too close to tell"}}, "r²SCAN+rVV10_structure_at_the_top_by_the_tetragonal_structure": {"cell_A": [[10.465, 0.0, 0.0], [0.0, 10.172, 0.0], [0.0, 0.0, 10.198]], "fractional_positions": {"Zr": "0.0052 0.0006 0.0127; 0.0157 0.0146 0.5171; 0.9921 0.2464 0.2579; 0.9904 0.2406 0.7614; 0.0063 0.5012 0.0083; 0.0030 0.5133 0.5020; 0.9939 0.7386 0.2570; 0.9934 0.7476 0.7615; 0.2427 0.0038 0.2588; 0.2386 0.0085 0.7563; 0.2543 0.2464 0.0088; 0.2577 0.2415 0.5075; 0.2459 0.5020 0.2646; 0.2472 0.5059 0.7645; 0.2545 0.7504 0.0121; 0.2581 0.7495 0.5129; 0.5063 0.0029 0.0095; 0.5101 0.0031 0.5101; 0.4936 0.2466 0.2577; 0.4916 0.2471 0.7606; 0.5056 0.5021 0.0116; 0.5051 0.5024 0.5103; 0.4942 0.7447 0.2600; 0.4940 0.7487 0.7627; 0.7424 0.0045 0.2578; 0.7439 0.0015 0.7581; 0.7541 0.2503 0.0114; 0.7576 0.2449 0.5089; 0.7479 0.5074 0.2662; 0.7454 0.4997 0.7620; 0.7547 0.7462 0.0115; 0.7556 0.7401 0.5141", "O": "0.1445 0.1324 0.1372; 0.1089 0.1361 0.3825; 0.1007 0.1306 0.8933; 0.0895 0.3879 0.1568; 0.1610 0.3953 0.4180; 0.1556 0.3826 0.8977; 0.1460 0.6309 0.1381; 0.1118 0.6386 0.3859; 0.1464 0.6225 0.6339; 0.1036 0.6308 0.8867; 0.0904 0.8873 0.1559; 0.1637 0.8932 0.4092; 0.0927 0.8813 0.6520; 0.1585 0.8867 0.9042; 0.3945 0.1171 0.1357; 0.3587 0.1138 0.3858; 0.3962 0.1187 0.6355; 0.3518 0.1183 0.8864; 0.3371 0.3605 0.1555; 0.4115 0.3632 0.4018; 0.3299 0.3633 0.6551; 0.4066 0.3650 0.9039; 0.3959 0.6146 0.1410; 0.3558 0.6172 0.3909; 0.3976 0.6185 0.6411; 0.3526 0.6187 0.8910; 0.3393 0.8601 0.1584; 0.4175 0.8585 0.4091; 0.3404 0.8639 0.6579; 0.4114 0.8600 0.9098; 0.6442 0.1321 0.1356; 0.6070 0.1326 0.3856; 0.6450 0.1314 0.6366; 0.6015 0.1315 0.8859; 0.5893 0.3846 0.1516; 0.6623 0.3877 0.4064; 0.5858 0.3865 0.6553; 0.6568 0.3857 0.9032; 0.6462 0.6330 0.1415; 0.6041 0.6321 0.3905; 0.6464 0.6297 0.6412; 0.6029 0.6325 0.8915; 0.5891 0.8887 0.1576; 0.6734 0.8899 0.4091; 0.5910 0.8872 0.6574; 0.6609 0.8877 0.9065; 0.8935 0.1162 0.1390; 0.8590 0.1091 0.3916; 0.8894 0.1143 0.6414; 0.8520 0.1202 0.8881; 0.8390 0.3616 0.1577; 0.9133 0.3570 0.4085; 0.8396 0.3587 0.6564; 0.9065 0.3655 0.9048; 0.8960 0.6162 0.1325; 0.8970 0.6139 0.6451; 0.8519 0.6189 0.8890; 0.8406 0.8601 0.1599; 0.8445 0.8638 0.6479; 0.9080 0.8639 0.9031", "N": "0.1368 0.1409 0.6379; 0.8628 0.6251 0.3881", "H": "0.0746 0.3970 0.6650; 0.9241 0.8654 0.3999"}}, "run_times": ["tighter r²SCAN+rVV10 relaxations of the phases in our DFT code, 4 runs (96 atoms): 61 to 80 s each on 8 vCPUs (AMD EPYC 9755).", "one route's r²SCAN+rVV10 relaxations and elastic bands in our DFT code, with starts and steps from PET-MAD, 3 runs (96 atoms): 768 to 1,430 s each on 8 vCPUs (AMD EPYC 9755).", "a search for paths with PET-MAD, and its r²SCAN+rVV10 saddles in our DFT code, 2 runs (96 atoms): 749 to 1,548 s each on 16 vCPUs (AMD EPYC 9755, Intel Xeon 6975P-C).", "r²SCAN+rVV10 single points in our DFT code, with a search for lower electronic states and Bader charges (96 atoms): 1,924 s on 8 vCPUs (AMD EPYC 9755).", "the phases, bands and saddle relaxed again in r²SCAN, in our DFT code, with steps from PET-MAD (96 atoms): 1,766 s on 8 vCPUs (AMD EPYC 9755).", "tighter r²SCAN relaxations of the phases in our DFT code (96 atoms): 240 s on 8 vCPUs (AMD EPYC 9755).", "r²SCAN single points in our DFT code, with a search for lower electronic states (96 atoms): 641 s on 8 vCPUs (AMD EPYC 9755).", "the phases, bands and saddle relaxed again in PBEsol, in our DFT code, with steps from PET-MAD (96 atoms): 1,087 s on 8 vCPUs (AMD EPYC 9755).", "tighter PBEsol relaxations of the phases in our DFT code (96 atoms): 155 s on 8 vCPUs (AMD EPYC 9755).", "PBEsol single points in our DFT code, with a search for lower electronic states (96 atoms): 214 s on 8 vCPUs (AMD EPYC 9755).", "the phases, bands and saddle relaxed again in LDA, in our DFT code, with steps from PET-MAD (96 atoms): 1,238 s on 8 vCPUs (AMD EPYC 9755).", "tighter LDA relaxations of the phases in our DFT code (96 atoms): 116 s on 8 vCPUs (AMD EPYC 9755).", "LDA single points in our DFT code, with a search for lower electronic states (96 atoms): 144 s on 8 vCPUs (AMD EPYC 9755).", "HSE06 single points in our DFT code, with a search for lower electronic states (96 atoms): 59 s on one H100.", "r²SCAN+rVV10 single points in our DFT code, with a search for lower electronic states and Berry phases (96 atoms): 2,006 s on 8 vCPUs (AMD EPYC 9755).", "r²SCAN single points in our DFT code, with a search for lower electronic states and Berry phases (96 atoms): 2,607 s on 8 vCPUs (AMD EPYC 9755).", "PBEsol single points in our DFT code, with a search for lower electronic states and Berry phases (96 atoms): 598 s on 8 vCPUs (AMD EPYC 9755).", "LDA single points in our DFT code, with a search for lower electronic states and Berry phases (96 atoms): 420 s on 8 vCPUs (AMD EPYC 9755)."]}